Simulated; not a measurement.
{"formula": "Ba3Lu2MoO9", "space_group": "P-3m1", "property": "band gap", "method": {"name": "HSE06, without phonons or spin–orbit coupling, but for the values that name the coupling", "program": "dft", "known_error": "In our tests on 25 oxides of early transition metals to which it gave 2 to 4 eV, HSE06 missed the measured gap, mostly an edge of absorption, by 0.4 eV on average, and was usually too wide."}, "notes": ["The change that spin–orbit coupling makes to the gap is from HSE06 made self-consistent with it."], "values": {"band_gap_eV": 3.09, "gap_type": "direct", "valence_top_at": "Γ", "conduction_bottom_at": "Γ", "least_direct_gap_eV": 3.09, "band_gap_with_spin_orbit_eV": 3.03, "least_direct_gap_with_spin_orbit_eV": 3.03}, "structure": {"cell": {"a": 5.959, "c": 7.291}, "sites": [["Ba", "1a", 0, 0, 0], ["Ba", "2d", "1/3", "2/3", 0.3193], ["Lu", "2d", "1/3", "2/3", 0.8327], ["Mo", "1b", 0, 0, 0.5], ["O", "3e", 0.5, 0, 0], ["O", "6i", 0.1534, 0.8466, 0.6507]], "relaxed_in": "r²SCAN", "starting_structure": "a calculated one from the Materials Project"}, "ground_state": {"method": "r²SCAN", "program": "dft", "energy_above_hull_meV_per_atom": 0, "band_gap_eV": 1.93, "magnetic_order": "none"}, "run_times": {"this_property": ["HSE06 single point with band energies (15 atoms, 4×4×4 k-mesh, bands at 2 k-points): 25 s on 16 vCPUs (AMD EPYC 9R45).", "r²SCAN+SOC single point with band energies (15 atoms, 36 k-points, with a search for the band edges over many further k-points): 8 s on 16 vCPUs (AMD EPYC).", "HSE06+SOC single point (15 atoms, 4×4×4 k-mesh): 2.8 min on 16 vCPUs (AMD EPYC).", "Together these used 53 vCPU-minutes."]}}